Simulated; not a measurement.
{"formula": "SrPaBr6", "space_group": "C2/c", "property": "magnetic ground state among collinear orders", "method": {"name": "r²SCAN+rVV10", "program": "dft", "known_error": "On compounds of Ce, Yb and the actinides in our tests, it told rightly whether a magnet has a net moment or is an antiferromagnet in 29 of 41, and gave moments to 30 of 43 that have no magnetic order. Its competing phases and elements may have used any of our builds. Put on one zero, their energies agreed within 0.13 meV per atom in nine of ten, but about one magnetic run in fifty ended in another state."}, "notes": ["The moments are spins alone, and a site's is that within a sphere whose radius is about 0.4 of its atom's shortest bond.", "The values with spin–orbit coupling rest on a further run, with no atom moved and the spins started along c. All the others leave it out.", "Few compounds of Pa have been made, so a missing competing phase is likelier than usual.", "A partly filled 5f shell has several states in r²SCAN, and a calculation can end in one that is up to 0.1 eV per atom above the lowest, with another gap and another ranking of the magnetic orders.", "The moments on protactinium are the spins alone, without the orbital moment, which opposes the spin and is usually as large or larger. The real moments on protactinium, and their order, may be quite different, or they may vanish.", "This is the lowest state found from 15 collinear starts.", "r²SCAN puts the filled 5f levels of protactinium too high and the empty ones too low, so the real gap may be much wider than r²SCAN's, as it was by 1.5 to 2 eV in our tests of three dioxides.", "With spin–orbit coupling a gap in r²SCAN+rVV10 is usually too narrow, so it needn't be nearer the real one than the gap without."], "caution": "Some of these results are doubtful; see the notes after them.", "values": {"magnetic_order": "ferromagnetic", "kind_of_order_is_decided_in_this_method": false, "net_moment_μB_per_formula_unit": 1.0, "magnetisation_T": 0.038, "site_moments_μB": {"Pa": 0.97}, "with_spin_orbit": {"sizes_of_spin_moments_μB": {"Pa": 0.89}, "net_spin_moment_μB_per_formula_unit": 0.93}, "without_it_on_the_same_k_points": {"sizes_of_spin_moments_μB": {"Pa": 0.97}, "net_spin_moment_μB_per_formula_unit": 1.0}}, "structure": {"cell": {"a": 7.559, "b": 12.886, "c": 12.813, "beta": 101.65}, "sites": [["Sr", "4e", 0, 0.082, 0.25], ["Pa", "4e", 0, 0.417, 0.25], ["Br", "8f", 0.1068, 0.262, 0.1217], ["Br", "8f", 0.1138, 0.4265, 0.6265], ["Br", "8f", 0.1503, 0.0824, 0.6212]], "relaxed_in": "r²SCAN+rVV10", "starting_structure": "a guess, made by putting other elements into another crystal's structure, and relaxing or resizing it with learned potentials"}, "ground_state": {"method": "r²SCAN+rVV10", "program": "dft", "energy_above_hull_meV_per_atom": 29}, "notes_on_the_results": {"notes": ["The lowest orders that were compared lie within 1 meV per magnetic atom of each other, so in this method the crystal would order only below about 10 K, if at all, unless other pairs of spins couple more strongly.", "The magnetic order is undecided, since the lowest states are too close to rank with confidence. One of them has opposed spins and no net moment, and the values are for another."]}}